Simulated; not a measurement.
{"formula": "RbHSO4", "space_group": "P2_1/c", "property": "spin–orbit splittings at the band edges", "method": {"name": "r²SCAN with spin–orbit coupling", "program": "dft", "known_error": "In our tests on 11 semiconductors with no atom heavier than tellurium, r²SCAN's split-off energies were typically 5% under the measured ones (in Carrier and Wei, arXiv:cond-mat/0403409), while its gaps are usually too narrow, and its spin splittings have had only one test against measurement (Sakano et al., arXiv:1205.3005)."}, "notes": ["The bands, and so the gap, were made self-consistent with spin–orbit coupling, with no atom moved.", "The crystal has an inversion, which with time reversal keeps every level twofold, so no band's spins are split.", "Coordinates of k are in the reciprocal axes of the conventional cell.", "The remaining notes are on the crystal's structure and ground state.", "The gap in r²SCAN is typically 20 to 30% too narrow, by our tests."], "values": {"r²SCAN_gap_without_the_coupling_eV": 6.28, "r²SCAN_gap_with_the_coupling_eV": 6.28, "valence_top_at": "near k = (0.08, 0, −0.17)", "conduction_bottom_at": "Γ", "valence_spin_splitting_meV": 0, "valence_spin_splitting_coefficient_α_eV_Å": 0, "conduction_spin_splitting_meV": 0, "conduction_spin_splitting_coefficient_α_eV_Å": 0}, "structure": {"cell": {"a": 7.435, "b": 7.801, "c": 7.492, "beta": 108.77}, "sites": [["Rb", "4e", 0.201, 0.1256, 0.1968], ["H", "4e", 0.3836, 0.6971, 0.932], ["S", "4e", 0.2505, 0.6242, 0.2077], ["O", "4e", 0.097, 0.7532, 0.6334], ["O", "4e", 0.2028, 0.0126, 0.816], ["O", "4e", 0.3302, 0.559, 0.0649], ["O", "4e", 0.4245, 0.7278, 0.3428]], "relaxed_in": "r²SCAN", "starting_structure": "a calculated one from the Materials Cloud three-dimensional crystals database, as copied in the data set Massive Atomic Diversity"}, "ground_state": {"method": "r²SCAN", "program": "dft", "energy_above_hull_meV_per_atom": 0, "magnetic_order": "none"}, "notes_on_the_results": {"notes": ["Without the coupling, neither edge is a threefold level that lies clear of the other bands, so no split-off energy is given."]}, "run_times": {"this_property": ["r²SCAN+SOC single point with band energies (28 atoms, 3×3×3 k-mesh, with a search for the band edges over many further k-points): 22 s on 16 vCPUs (AMD EPYC)."]}}